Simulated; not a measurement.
{"formula": "Ba2MnRuO6", "space_group": "C2/m", "property": "refractive index and optical absorption", "method": {"name": "r²SCAN+U by independent particles, moved to HSE06's gap, without excitons, local fields, phonons or spin–orbit coupling", "program": "dft", "known_error": "We have no test on magnets, and in our tests on 54 other crystals with direct gaps over 1.2 eV, it missed the refractive index measured below the gap by 3% on average."}, "notes": ["The onsets share the error of HSE06's gap. In our tests on 44 magnetic insulators of 3d metals, HSE06 missed the measured gap, mostly an edge of absorption, by 0.7 eV on average, and was usually too wide.", "The remaining notes are on the crystal's structure and ground state.", "r²SCAN+U can choose the wrong magnetic order, or give one to a crystal that really has none."], "caution": "Some of these results are doubtful; see the notes after them.", "values": {"refractive_index_at_long_wavelengths": 2.55, "electronic_permittivity": 6.51, "refractive_index_at_589_nm": 2.69, "refractive_index_at_589_nm_by_polarisation": {"along b": 2.4, "along a": 2.6, "perpendicular to the ab plane": 3.05}, "birefringence_at_long_wavelengths": 0.228, "birefringence_at_589_nm": 0.651, "abbe_number": null, "onset_of_direct_absorption_at_1_per_μm_eV": 1.46, "onset_above_band_gap_eV": 0.03, "onset_of_direct_absorption_at_10_per_μm_eV": 2.03, "direct_absorption_at_589_nm_per_μm": 13, "efficiency_of_an_ideal_solar_cell_0.5_μm_thick_by_direct_absorption_percent": 31.3}, "structure": {"cell": {"a": 9.968, "b": 5.705, "c": 14.083, "beta": 92.29}, "sites": [["Ba", "4i", -0.0023, 0, 0.2495], ["Ba", "4i", 0.3301, 0, 0.0909], ["Ba", "4i", 0.3328, 0, 0.4069], ["Mn", "2a", 0, 0, 0], ["Mn", "4i", 0.336, 0, 0.6524], ["Ru", "2c", 0, 0, 0.5], ["Ru", "4i", 0.3353, 0, 0.8423], ["O", "4i", 0.1682, 0, 0.5802], ["O", "4i", 0.1844, 0, 0.9208], ["O", "4i", 0.4805, 0, 0.744], ["O", "8j", 0.0737, 0.2452, 0.0831], ["O", "8j", 0.0785, 0.2411, 0.4209], ["O", "8j", 0.2428, 0.2716, 0.2452]], "relaxed_in": "r²SCAN+U (U = 1.7 eV on Mn)", "starting_structure": "a calculated one from the Materials Project"}, "ground_state": {"method": "r²SCAN+U", "program": "dft", "energy_above_hull_meV_per_atom": 0, "magnetic_order": "ferrimagnetic"}, "notes_on_the_results": {"notes": ["Every transition is moved up by 1.09 eV, which makes the least direct gap 1.46 eV, as in HSE06. The band gap in HSE06 is 1.43 eV, and without phonons nothing is absorbed between the two.", "The transition across r²SCAN+U's least direct gap, at Γ, is weak: its Kane energy 2|p|²/m is 0.16 eV, as a mean over polarisations. The first transition at that point whose mean Kane energy is 1 eV or more lies 2.31 eV higher.", "Some polarisation reaches 1 per μm at 1.46 eV, and at 1.83 eV all of them do, a spread of 0.36 eV. The first polarisation lies along b and the last at 18° from a, 90° apart.", "Up to 8 eV, the mean ε₂, smoothed by 0.1 eV, has peaks of 2.9 at 2.1 eV, 6.6 at 4.0 eV and 5.0 at 5.9 eV.", "Light of 589 nm lies above the direct gap, so the index there is the real part of a complex one, which we haven't tested and which can change fast with the wavelength. The mean index doesn't rise from 656 nm to 486, where it is 2.78 and 2.45, so it has no Abbe number.", "Sunlight (AM1.5G) offers 31.6 mA/cm² above the band gap of 1.43 eV, of which a film 500 nm thick on a mirror, with no reflection at its front, absorbs 30.1. With only the radiative loss of a perfect absorber with that gap, a film's efficiency would be 31.3%. That is as uncertain as the absorption near the edge.", "The shift exceeds the gap that it corrects, so the strength of the absorption near the edge is uncertain. Where that absorption is strong, the index is uncertain too, even at long wavelengths. In a magnet one shift for all transitions is crude, and those within an ion's own shell, which colour many such crystals, are missing.", "HSE06 can hold up moments and open a false gap in a compound of a 4d or 5d metal that is really a metal, as many ruthenates and molybdates are.", "The remaining notes are on the crystal's structure and ground state.", "Started from a learned potential's guess instead, DFT relaxes the crystal into another form, with space group Cm and 13.45 Å³ per atom, which is 5 meV per atom lower, and which the energy above the hull doesn't count.", "The crystal has moments on Ru, which has no U, and in our tests on such compounds the gap in r²SCAN+U was typically a third of HSE06's.", "The ground state leaves out spin–orbit coupling, which is strong on Ru, and can change or remove the moments, and with them the order and any gap."]}, "run_times": {"this_property": ["HSE06 single point with band energies (30 atoms, 30 k-points, bands at 6 k-points, spin-polarised): 91 s on 16 vCPUs (AMD EPYC).", "r²SCAN+U single point with independent-particle optics (30 atoms, 120 k-points, 60-point k-mesh for the optics, 279 bands, k·p interpolation between the k-points, spin-polarised): 2.5 min on 16 vCPUs (AMD EPYC).", "r²SCAN+U single point with independent-particle optics (30 atoms, 120 k-points, 1 k-point for the optics, 95 empty bands, spin-polarised): 2.0 min on 16 vCPUs (AMD EPYC).", "Together these used 96 vCPU-minutes."]}}